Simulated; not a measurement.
{"formula": "C14H10O4S2", "space_group": "C2/c", "property": "refractive index and optical absorption", "method": {"name": "r²SCAN+rVV10 by independent particles, moved to HSE06's gap, without excitons, local fields, phonons or spin–orbit coupling", "program": "dft", "known_error": "In our tests on three crystals of molecules or rare-gas atoms the refractive index was 6 to 9% too high, partly because their relaxed cells are denser than the measured ones."}, "notes": ["Local fields, which are strong in a molecule or a molecular ion, would lower the index most along its bonds, and can halve the birefringence, though they hardly changed a carbonate's.", "The onsets rest on HSE06's gap, which is too narrow in such crystals, and leave out excitons, which lower a real edge and so take back much of that error, or reverse it. In our two tests, that gap lay 0.3 and 0.4 eV above the measured edge of absorption.", "Coordinates of k are in the reciprocal axes of the conventional cell.", "The remaining notes are on the crystal's structure and ground state.", "In a crystal of molecules, the gap in r²SCAN+rVV10 was typically 35 to 45% narrower than by G₀W₀ in our tests."], "values": {"refractive_index_at_long_wavelengths": 1.89, "electronic_permittivity": 3.57, "refractive_index_at_589_nm": 1.96, "refractive_index_at_589_nm_by_polarisation": {"at 25° from c": 1.82, "along b": 1.89, "at 23° from a": 2.15}, "birefringence_at_long_wavelengths": 0.285, "birefringence_at_589_nm": 0.331, "abbe_number": 15, "onset_of_direct_absorption_at_1_per_μm_eV": 3.25, "onset_above_band_gap_eV": 0.0, "onset_of_direct_absorption_at_10_per_μm_eV": 4.13, "direct_absorption_at_589_nm_per_μm": 0, "efficiency_of_an_ideal_solar_cell_0.5_μm_thick_by_direct_absorption_percent": 2.5}, "structure": {"cell": {"a": 14.682, "b": 4.894, "c": 17.219, "beta": 92.46}, "sites": [["C", "8f", 0.0625, 0.2054, 0.0499], ["C", "8f", 0.0692, 0.1612, 0.6481], ["C", "8f", 0.1136, -0.0131, 0.0918], ["C", "8f", 0.1158, 0.3669, 0.6886], ["C", "8f", 0.2043, 0.0686, 0.5763], ["C", "8f", 0.2064, 0.4254, 0.6726], ["C", "8f", 0.2503, 0.2751, 0.6169], ["H", "8f", -0.0013, 0.116, 0.6591], ["H", "8f", 0.0697, 0.4895, 0.9738], ["H", "8f", 0.1797, 0.1769, 0.3956], ["H", "8f", 0.2383, 0.0474, 0.0327], ["H", "8f", 0.2421, 0.4105, 0.2035], ["O", "8f", 0.0174, 0.2591, 0.4361], ["O", "8f", 0.108, 0.3355, -0.0026], ["S", "8f", 0.0683, 0.4322, 0.2626]], "relaxed_in": "r²SCAN+rVV10", "starting_structure": "a measured one from the Crystallography Open Database"}, "ground_state": {"method": "r²SCAN+rVV10", "program": "dft", "energy_above_hull_meV_per_atom": 175, "magnetic_order": "none"}, "notes_on_the_results": {"notes": ["Every transition is moved up by 0.75 eV, which makes the least direct gap 3.25 eV, as in HSE06. That is also its band gap.", "The transition across r²SCAN+rVV10's least direct gap, at the zone-boundary point k = (0.5, 0.5, −0.5), is weak: its Kane energy 2|p|²/m is 0.41 eV, as a mean over polarisations. The first transition at that point whose mean Kane energy is 1 eV or more lies 1.46 eV higher.", "Some polarisation reaches 1 per μm at 3.25 eV, and at 3.37 eV all of them do, a spread of 0.12 eV. The first polarisation lies at 35° from a and the last at 33° from c, 85° apart.", "Up to 10 eV, the mean ε₂, smoothed by 0.1 eV, has 6 peaks, of which the lowest in energy and the most prominent are 1.1 at 4.2 eV, 5.8 at 4.9 eV, 3.7 at 5.5 eV and 3.3 at 6.4 eV.", "The remaining notes are on the crystal's structure and ground state.", "Its volume ends 6% smaller than in the measured structure from which it began. The calculation leaves out thermal and zero-point expansion."]}, "run_times": {"this_property": ["HSE06 single point with band energies (60 atoms, 15 k-points, bands at 8 k-points): 62 s on 16 vCPUs (Intel Xeon).", "r²SCAN+rVV10 single point with independent-particle optics (60 atoms, 36 k-points, 250 bands, k·p interpolation between the k-points): 42 s on 16 vCPUs (AMD EPYC).", "r²SCAN+rVV10 single point with independent-particle optics (60 atoms, 36 k-points, 1 k-point for the optics, 85 empty bands): 27 s on 16 vCPUs (AMD EPYC).", "Together these used 35 vCPU-minutes."]}}